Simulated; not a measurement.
{"formula": "MgTiO3", "space_group": "R3c", "property": "surface energy and band edges", "of": {"face": "(0 1 -1 2)", "terminations": ["O, with Mg at 0.39 Å beneath it as cut", "O, with Ti at 0.28 Å beneath it as cut"]}, "method": {"name": "r²SCAN on a slab", "program": "dft"}, "notes": ["The cut breaks 7.3 Mg–O (2.05 Å) and 7.3 Ti–O (1.85 Å) bonds per nm², for the two new faces together.", "The slab's two sides differ, so its energy and stress are their means, and any pair of numbers is in the order of the terminations.", "The slab is bare and stoichiometric. A learned potential (PET-OMat) chose its cut.", "The remaining notes are on the crystal's structure and ground state.", "In a wide-gap oxide of Ti, V, Nb, Ta, Mo or W, the gap in r²SCAN is typically 0 to 15% below the measured edge of absorption, by our tests."], "caution": "Some of these results are doubtful; see the notes after them.", "values": {"mean_surface_energy_J_per_m2": null, "ionisation_energy_eV": null, "electron_affinity_eV": null}, "structure": {"cell": {"a": 5.069, "c": 13.743}, "sites": [["Mg", "6a", 0, 0, 0], ["Ti", "6a", 0, 0, 0.2141], ["O", "18b", 0.0425, 0.3465, 0.2734]], "relaxed_in": "r²SCAN", "starting_structure": "a calculated one from the Materials Cloud three-dimensional crystals database, as copied in the data set Massive Atomic Diversity", "slab": {"atoms": 50, "thickness_A": 18.5, "surface_cell": {"a": 5.07, "b": 5.44, "gamma": 90.0}}}, "ground_state": {"method": "r²SCAN", "program": "dft", "energy_above_hull_meV_per_atom": 21, "magnetic_order": "none"}, "notes_on_the_results": {"notes": ["As cut, the slab has an electric field inside, from a polar cut or from charge that passes between its sides, and it wasn't relaxed. Another termination of this face needn't have one. Such a field tilts a slab's levels, and makes its energy depend on its thickness. So its figures are unreliable, and none is given as a value.", "The remaining notes are on the crystal's structure and ground state.", "The crystal lies 21 meV per atom above another structure of this formula, a measured one (COD 9003758) in space group R-3."], "on_the_method": {"known_error": "None applies, since it gives no value."}}, "run_times": {"this_property": ["The learned potential PET-OMat, screening and relaxations of candidate slabs, 5 runs (at most 128 atoms): from 77 s (1 face) to 8.7 min (13 faces) on 16 vCPUs (AMD EPYC), summing to 15 min.", "r²SCAN relaxation in a fixed cell, 4 runs (9 k-points, cell with vacuum): from 97 s (50 atoms, 6 steps) to 4.1 min (70 atoms, 8 steps) on 16 vCPUs (AMD EPYC), summing to 10 min.", "r²SCAN single point, 19 runs: from 23 s (10 atoms, 1,815 k-points) to 42 min (120 atoms, 49 k-points, cell with vacuum) on 16 vCPUs (AMD EPYC), summing to 97 min.", "r²SCAN single point, 8 runs: from 6 s (10 atoms, 96 k-points) to 59 s (50 atoms, 6 k-points, cell with vacuum) on 4 vCPUs (AMD EPYC), summing to 3.4 min.", "r²SCAN single point with band energies, 2 runs (70 atoms, 12 k-points, bands at 29 k-points, cell with vacuum): 3.3 to 4.1 min each on 16 vCPUs (AMD EPYC).", "r²SCAN single point with band energies (10 atoms, 4×4×4 k-mesh, bands at 1 k-point): 4 s on 4 vCPUs (AMD EPYC).", "HSE06 single point with band energies (10 atoms, 4×4×4 k-mesh, bands at 4 k-points): 13 s on 16 vCPUs (AMD EPYC).", "HSE06 single point, 2 runs (50 atoms, 6 k-points, cell with vacuum): 6.5 to 7.0 min each on 16 vCPUs (AMD EPYC).", "Together these used 38 vCPU-hours.", "These runs were for 7 cuts of its faces together."]}}